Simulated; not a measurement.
{"formula": "Hf6VIr5", "space_group": "Cmmm", "property": "electric field gradients and quadrupole couplings", "method": {"name": "r²SCAN", "program": "dft", "known_error": "In our tests on 74 crystals, none a known magnet or with a U, 83 quadrupole couplings lay typically 10% from the measured ones, but small ones can be far off, and in four salts with nearly degenerate d orbitals Fe's Mössbauer splittings were mostly 1.6 to 3 times too large."}, "notes": ["Spin–orbit coupling is left out, which can move the gradients at and beside Hf and Ir. In our tests it moved some heavy elements' by next to nothing, and Bi's in Bi₂Se₃ by over half.", "The gradients are those of the magnetic state, whose order, uneven filling of the orbitals or slight distortion can give a site a gradient or an asymmetry that the structure's symmetry forbids. An NQR line leaves out the hyperfine field of that order, which would split it."], "caution": "Some of these results are doubtful; see the notes after them.", "structure": {"cell": {"a": 4.548, "b": 13.662, "c": 6.666}, "sites": [["Hf", "4k", 0, 0, 0.2472], ["Hf", "8n", 0, 0.3342, 0.2486], ["V", "2b", 0.5, 0, 0], ["Ir", "2c", 0.5, 0, 0.5], ["Ir", "4i", 0, 0.1673, 0], ["Ir", "4j", 0, 0.168, 0.5]], "relaxed_in": "r²SCAN", "starting_structure": "a guess, made by putting other elements into a known structure and scaling its cell"}, "values": {"sites": null}, "ground_state": {"method": "r²SCAN", "program": "dft", "energy_above_hull_meV_per_atom": 73, "magnetic_order": "antiferromagnetic", "kind_of_order_is_decided_in_this_method": false}, "notes_on_the_results": {"notes": ["The gradients are for atoms at rest. Vzz is the tensor's principal value of largest size, in 10²¹ V/m², and η its asymmetry. C_Q is the size of eQVzz/h, for ¹⁹¹Ir, which has spin 3/2 and Q = +816 mb (Stone, IAEA, INDC(NDS)-0833, 2021). A site's number counts its element's sites in the structure's order. None is given as a value, since a gradient at Ir didn't settle.", "At Ir1, Vzz = −20.9 along c and η = 0.03, so ¹⁹¹Ir has C_Q = 412 MHz and its NQR line at 206 MHz.", "At Ir2, Vzz = +13.8 along c and η = 0.02, so ¹⁹¹Ir has C_Q = 272 MHz and its NQR line at 136 MHz.", "The gradient at Ir3 didn't settle, since its Vzz of about +2.38 changes by 0.92 on a coarser mesh of k-points.", "By Löwdin's projections, Ir1's d orbitals hold 7.96 electrons, and dxy + dx²−y² − (dxz + dyz)/2 − dz² is +0.06, with z along the axis of Vzz; Ir2's d orbitals hold 7.94 electrons, and dxy + dx²−y² − (dxz + dyz)/2 − dz² is −0.11, with z along the axis of Vzz. These counts move charge from anions to cations, so they compare only between sites with like neighbours, and to about 0.03 electron. A positive imbalance makes Vzz more positive, but uneven p orbitals, which aren't counted, often outweigh it.", "Vzz at other sites: Hf1 −3.15, Hf2 −2.57, V +1.03.", "At another element's site that isn't called unsure, a coarser mesh of k-points may change the gradient by up to a quarter, or by 0.04 × 10²¹ V/m² where it is small.", "The remaining notes are on the crystal's structure and ground state.", "The magnetic order is undecided, since the lowest states are too close to rank with confidence. Only some starts reach its moments, and DFT often gives such a metal moments that the real one lacks, so this one's may not be real."]}, "run_times": {"this_property": ["r²SCAN single point with electric field gradients (24 atoms, 448 k-points, spin-polarised, 800 eV cutoff): 18 min on 32 vCPUs (Intel Xeon).", "r²SCAN single point with electric field gradients (24 atoms, 216 k-points, spin-polarised, 800 eV cutoff): 13 min on 16 vCPUs (AMD EPYC).", "r²SCAN single point (24 atoms, 216 k-points, spin-polarised): 2.7 min on 16 vCPUs (Intel Xeon).", "Together these used 14 vCPU-hours."]}}